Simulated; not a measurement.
{"formula": "NiRh3Zn2", "space_group": "Cmmm", "property": "orbital make-up of the electronic states", "method": {"name": "r²SCAN, with Löwdin's projections of the states", "program": "our DFT code", "known_error": "In our tests on 61 crystals, our DFT code and VASP agreed within 0.05 eV on a centre and 1 point on a share nine times in ten, but another choice of orbitals often changes a share by 10 to 60% of itself, and typically moves a centre by 0.1 eV, or by 0.3 for an early metal's d and 0.7 for a metal's p."}, "notes": ["Our DFT code projects the states on free atoms' orbitals, made orthogonal by Löwdin's method, and our own script averages over energy, so counts and shares are approximate.", "A shell's centre is the mean energy of the middle 80% of its filled states, over all its element's atoms, and its marks are the means around their 10% and 90% points. Its count includes its share of the bonds, so a formally empty shell has one too.", "In our tests against measurement (in arXiv:1505.05245 and arXiv:2007.11150), r²SCAN put the d states of Zn and Cd 1.6 to 3.2 eV too high.", "Energies are from the Fermi level, and states are counted down to −12 eV, or −17 for Zn 3d. A shell may have gaps between its marks, so its centre is a mean and needn't be a level. Weight in a distant band can pull a mark far out, and the centre too.", "Densities of states are of both spins, and are converged to about 5%, except beside narrow peaks and in dips. Those at the Fermi level are averaged over about 0.1 eV, so beside a steep edge they take in its tail.", "The rest of the states lies in shells that aren't named, such as most elements' outer s, or in no orbital, as between the atoms. Most metals' empty p shells aren't projected on, so their neighbours' counts and shares take in part of that weight.", "The remaining notes are on the crystal's structure and ground state.", "r²SCAN can give a metal moments that are too large, or that the real one lacks, and can choose the wrong order."], "structure": {"cell": {"a": 4.188, "b": 12.581, "c": 5.945}, "sites": [["Ni", "4i", 0, 0.1648, 0], ["Rh", "4k", 0, 0, 0.2473], ["Rh", "8n", 0, 0.3312, 0.2434], ["Zn", "2b", 0.5, 0, 0], ["Zn", "2c", 0.5, 0, 0.5], ["Zn", "4j", 0, 0.1666, 0.5]], "relaxed_in": "r²SCAN", "starting_structure": "a calculated one from the Alexandria database"}, "values": {"filled_shells": {"Ni 3d": {"electrons_per_atom": 8.6, "centre_eV": -2.36, "lower_mark_eV": -4.2, "upper_mark_eV": -0.7}, "Rh 4d": {"electrons_per_atom": 8.6, "centre_eV": -2.26, "lower_mark_eV": -4.9, "upper_mark_eV": -0.6}, "Zn 3d": {"electrons_per_atom": 10.0, "centre_eV": -6.84, "lower_mark_eV": -7.2, "upper_mark_eV": -5.8}}, "states_at_the_fermi_level_per_eV_per_atom": 0.49, "mean_states_per_eV_per_atom_in_ranges_from_the_fermi_level": {"−1.5 to 0 eV": 1.42, "−0.3 to 0 eV": 0.68, "0 to 0.3 eV": 0.47, "0 to 1.5 eV": 0.45}, "shares_at_the_fermi_level_percent": {"Rh 4d": 66, "Ni 3d": 13, "Zn 3d": 1, "the rest": 20}, "states_at_the_fermi_level_per_eV_per_atom_of_its_element": {"Ni 3d": 0.37, "Rh 4d": 0.65, "Zn 3d": 0.017}}, "ground_state": {"method": "r²SCAN", "program": "our DFT code", "energy_above_hull_meV_per_atom": 29, "magnetic_order": "ferromagnetic"}, "notes_on_the_results": {"notes": ["Within 1.5 eV of the Fermi level the density of states, per eV and atom and averaged over about 0.1 eV, is highest (1.81) at −0.70 eV. Within 1.5 eV of the Fermi level it is lowest (0.16) at +1.25 eV."]}, "run_times": {"this_property": ["Our DFT code, r²SCAN single point with density of states (12 atoms, 486 k-points, 3,179-point k-mesh for the density of states, spin-polarised): 92 s on 16 vCPUs (AMD EPYC)."]}}